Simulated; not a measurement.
{"material": "amorphous Al₀.₉Hf₀.₁O₁.₅₅ on Si₃Ge", "family": "amorphous insulators on silicon, germanium and other cubic channels", "design": {"channel": "Si3Ge", "host": "Al", "guest": "Hf", "share": 0.1, "nitrogen": 0}, "what": "one cell of amorphous Al₀.₉Hf₀.₁O₁.₅₅", "formula": "Al42Hf5O73", "method": "Quenched from the melt with the learned potential PET-MAD, which also gave the vibrations, and relaxed with its cell in r²SCAN (our DFT code). The gap with vibrations is from one snapshot, so its difference from the gap at rest is noisy. A gap is at Γ. It passes over one filled level for every 20 anions, and up to as many empty ones that are spread over fewer than ten atoms. Our DFT code is version 0.2.0, and VASP is version 6.6.1, in our patched build r10. PET-MAD gives forces in two ways, as the gradient of its energy and by a quicker direct prediction, which needn't agree with it. This cell was quenched with the gradient, and the glasses in the method's own check against measurements with the direct forces. The optical permittivity is from r²SCAN in VASP.", "check_against_measurements": {"summary": "This method failed its check, against internal photoemission from one group on 12 channels and photoemission from seven groups on silicon. Between channels, a change in the insulator's conduction edge over the channel's valence edge was 0.68 eV off (root mean square), where 0.5 was allowed and predicting no change gives 0.70. A change of insulator was 0.69 eV off for electrons, against 0.64, and 0.87 for holes, against 0.92. Without silica, both were about twice as far off as predicting no change. Against internal photoemission, the conduction edges of insulators other than silica lay 0.5 eV too low on silicon, on average, and 0.5 eV too high on germanium. Barriers for holes were 0.7 eV too high on average, and Al₂O₃'s and HfO₂'s on silicon 0.9 to 2.3 eV too high. Nine of the alloy channels weren't compared, SiGe among them. The channel's gap, which the barrier for electrons subtracts, is unchecked, as are the density, the permittivity and the bonds.", "properties": {}}, "caveats": ["By our own rule, a cell is partly crystallised if its cations' strongest Bragg peak is over half a perfect crystal's. Glassy ones have 0.15 to 0.4 of it, and some lie between.", "The hybrid's gaps of these glasses can miss those of real films by about 2 eV either way. Silica's is 9.9 eV against a measured 8.9 (Afanas'ev and Stesmans, 2000)."], "quench_ps": 14.1, "partly_crystallised": false, "density_g_cm3": 3.897, "optical_permittivity_zz": 2.902, "gap_ev": {"r2scan": 4.638, "hse06": 5.705, "dielectric_dependent_pbe0": 7.393, "dielectric_dependent_pbe0_with_vibrations": 7.092}, "cations": {"Al": {"anions_around": 4.69, "median_bond_angstrom": 1.824}, "Hf": {"anions_around": 6.2, "median_bond_angstrom": 2.069}}, "largest_force_left_ev_angstrom": 0.032, "structure_from_learned_potential": {"lattice_angstrom": [[11.139, 0.0, 0.0], [0.0, 11.139, 0.0], [0.0, 0.0, 11.139]], "sites_fractional": [["O", 0.5226, 0.4281, 0.6229], ["Al", 0.3504, 0.8832, 0.7806], ["O", 0.7113, 0.6153, 0.4895], ["O", 0.3385, 0.1981, 0.6774], ["Al", 0.866, 0.8608, 0.0856], ["O", 0.2548, 0.539, 0.9702], ["Al", 0.4788, 0.8531, 0.4991], ["O", 0.3016, 0.8726, 0.3938], ["O", 0.6824, 0.1386, 0.3193], ["Al", 0.8272, 0.9375, 0.8559], ["O", 0.1258, 0.7805, 0.5583], ["O", 0.8859, 0.6975, 0.633], ["O", 0.2454, 0.619, 0.448], ["Hf", 0.3979, 0.9621, 0.2273], ["O", 0.5418, 0.0151, 0.5989], ["O", 0.7271, 0.8133, 0.787], ["O", 0.0036, 0.9356, 0.132], ["O", 0.9542, 0.041, 0.843], ["Al", 0.8086, 0.3153, 0.6088], ["Al", 0.2206, 0.1593, 0.5703], ["O", 0.2333, 0.2651, 0.001], ["O", 0.8951, 0.5557, 0.841], ["O", 0.3314, 0.5723, 0.2355], ["O", 0.5383, 0.1789, 0.8003], ["O", 0.717, 0.3783, 0.4837], ["Al", 0.7154, 0.6952, 0.6295], ["Al", 0.615, 0.9177, 0.7147], ["O", 0.8987, 0.4537, 0.5786], ["Al", 0.2536, 0.1276, 0.0798], ["Al", 0.1443, 0.8503, 0.1416], ["O", 0.539, 0.4249, 0.1146], ["Al", 0.8229, 0.04, 0.603], ["O", 0.6738, 0.4044, 0.9154], ["Al", 0.5934, 0.6204, 0.3807], ["Al", 0.9804, 0.7134, 0.301], ["O", 0.7737, 0.9704, 0.0032], ["O", 0.2909, 0.1183, 0.4382], ["Al", 0.1674, 0.7601, 0.8741], ["O", 0.1254, 0.4125, 0.3013], ["Al", 0.8345, 0.9379, 0.3593], ["O", 0.1721, 0.7422, 0.0307], ["O", 0.3519, 0.786, 0.1872], ["O", 0.5225, 0.4749, 0.3737], ["Al", 0.6771, 0.2423, 0.8658], ["O", 0.7392, 0.0263, 0.7381], ["Al", 0.5639, 0.3673, 0.4821], ["O", 0.7727, 0.918, 0.2176], ["Al", 0.079, 0.0072, 0.7448], ["O", 0.3589, 0.8628, 0.6201], ["Al", 0.2718, 0.2066, 0.8435], ["Al", 0.9714, 0.8105, 0.5624], ["O", 0.9233, 0.8159, 0.4098], ["O", 0.4952, 0.9412, 0.8249], ["O", 0.8524, 0.1657, 0.1612], ["O", 0.9325, 0.0653, 0.3471], ["Al", 0.5674, 0.5129, 0.9926], ["Al", 0.9795, 0.2107, 0.8389], ["O", 0.3209, 0.5894, 0.6973], ["O", 0.4562, 0.6321, 0.0068], ["O", 0.5383, 0.213, 0.5071], ["O", 0.9506, 0.2793, 0.6961], ["O", 0.4825, 0.4839, 0.8409], ["Al", 0.9762, 0.4373, 0.2662], ["Al", 0.6168, 0.4534, 0.7551], ["O", 0.6883, 0.5946, 0.7489], ["O", 0.3451, 0.0945, 0.9337], ["O", 0.8912, 0.4743, 0.1308], ["Al", 0.3731, 0.5977, 0.8657], ["Hf", 0.3488, 0.4187, 0.6633], ["O", 0.1171, 0.1641, 0.1873], ["Al", 0.5022, 0.067, 0.9365], ["Al", 0.4931, 0.1561, 0.6516], ["Al", 0.8299, 0.1961, 0.3579], ["O", 0.5191, 0.993, 0.0977], ["O", 0.8888, 0.7954, 0.9338], ["O", 0.8231, 0.1788, 0.5276], ["O", 0.4727, 0.7186, 0.406], ["O", 0.6241, 0.1607, 0.9945], ["O", 0.0978, 0.6768, 0.762], ["O", 0.9328, 0.5693, 0.3508], ["Al", 0.2568, 0.4802, 0.3664], ["Al", 0.8179, 0.4965, 0.445], ["O", 0.1864, 0.9092, 0.8133], ["Al", 0.9832, 0.0833, 0.1939], ["Al", 0.1832, 0.4016, 0.9424], ["O", 0.7227, 0.6042, 0.0028], ["O", 0.9494, 0.9478, 0.6349], ["O", 0.3278, 0.7484, 0.8546], ["Hf", 0.6961, 0.072, 0.1352], ["O", 0.1123, 0.2558, 0.508], ["O", 0.8941, 0.7217, 0.1665], ["O", 0.0292, 0.3604, 0.9243], ["O", 0.1297, 0.1561, 0.7929], ["O", 0.5976, 0.8001, 0.6015], ["O", 0.742, 0.9709, 0.483], ["O", 0.8364, 0.2472, 0.9063], ["O", 0.1638, 0.0181, 0.6058], ["Al", 0.0375, 0.3642, 0.5908], ["Al", 0.3123, 0.7199, 0.3344], ["Al", 0.7882, 0.6056, 0.1499], ["Al", 0.1952, 0.6378, 0.607], ["O", 0.3425, 0.3568, 0.288], ["O", 0.2946, 0.3963, 0.5029], ["O", 0.5146, 0.9607, 0.375], ["O", 0.8869, 0.3429, 0.3487], ["O", 0.1018, 0.5045, 0.6281], ["O", 0.6806, 0.6109, 0.2551], ["O", 0.2494, 0.3629, 0.8025], ["Al", 0.6048, 0.0706, 0.4462], ["Al", 0.7841, 0.6815, 0.87], ["O", 0.2397, 0.9715, 0.1169], ["O", 0.702, 0.3193, 0.7201], ["Al", 0.3174, 0.6582, 0.0876], ["Al", 0.4504, 0.4519, 0.232], ["Al", 0.9778, 0.5837, 0.7076], ["Al", 0.2313, 0.8986, 0.53], ["Hf", 0.2253, 0.2303, 0.3208], ["Hf", 0.8595, 0.4215, 0.9577], ["O", 0.1281, 0.7518, 0.2682], ["O", 0.3483, 0.1396, 0.2091]]}, "structure_after_r2scan": {"lattice_angstrom": [[11.219, -0.134, -0.188], [-0.134, 11.255, 0.009], [-0.188, 0.009, 10.781]], "sites_fractional": [["O", 0.5223, 0.4309, 0.6139], ["Al", 0.3492, 0.8815, 0.7857], ["O", 0.6861, 0.6262, 0.5114], ["O", 0.3431, 0.2045, 0.6802], ["Al", 0.8713, 0.8577, 0.0919], ["O", 0.2551, 0.5382, 0.9672], ["Al", 0.471, 0.858, 0.4976], ["O", 0.3057, 0.8727, 0.392], ["O", 0.6881, 0.1324, 0.3152], ["Al", 0.8381, 0.9411, 0.8559], ["O", 0.1247, 0.7748, 0.5535], ["O", 0.878, 0.7005, 0.6407], ["O", 0.2472, 0.615, 0.4425], ["Hf", 0.4022, 0.9636, 0.2249], ["O", 0.549, 0.0253, 0.6012], ["O", 0.7285, 0.8172, 0.7894], ["O", 0.0087, 0.9325, 0.1453], ["O", 0.9648, 0.0529, 0.8472], ["Al", 0.8, 0.3216, 0.5933], ["Al", 0.212, 0.1502, 0.5885], ["O", 0.218, 0.2596, 0.9998], ["O", 0.8953, 0.5569, 0.8486], ["O", 0.3299, 0.5777, 0.226], ["O", 0.542, 0.1808, 0.798], ["O", 0.7165, 0.3868, 0.4549], ["Al", 0.7043, 0.7125, 0.647], ["Al", 0.6116, 0.9262, 0.7224], ["O", 0.8713, 0.472, 0.5893], ["Al", 0.2531, 0.1317, 0.0892], ["Al", 0.1497, 0.8492, 0.1394], ["O", 0.5501, 0.4366, 0.116], ["Al", 0.8202, 0.0372, 0.6077], ["O", 0.6807, 0.4068, 0.9152], ["Al", 0.5823, 0.6239, 0.3855], ["Al", 0.9885, 0.7083, 0.3079], ["O", 0.788, 0.9726, 0.0055], ["O", 0.299, 0.112, 0.4602], ["Al", 0.1618, 0.7518, 0.8647], ["O", 0.1216, 0.4194, 0.297], ["Al", 0.8357, 0.9266, 0.3669], ["O", 0.1662, 0.7391, 0.0257], ["O", 0.3455, 0.7906, 0.1774], ["O", 0.5091, 0.4823, 0.3683], ["Al", 0.6812, 0.2452, 0.8596], ["O", 0.7423, 0.0294, 0.7471], ["Al", 0.5637, 0.3705, 0.4696], ["O", 0.7739, 0.9084, 0.2194], ["Al", 0.0786, 0.0051, 0.7462], ["O", 0.3559, 0.8724, 0.622], ["Al", 0.2739, 0.2112, 0.8441], ["Al", 0.9723, 0.8061, 0.5732], ["O", 0.9258, 0.8081, 0.4139], ["O", 0.4928, 0.9447, 0.8324], ["O", 0.8658, 0.1667, 0.1815], ["O", 0.9348, 0.0536, 0.3658], ["Al", 0.5728, 0.5224, 0.9882], ["Al", 0.9817, 0.2188, 0.8212], ["O", 0.3138, 0.5784, 0.6899], ["O", 0.4572, 0.634, 0.0036], ["O", 0.5376, 0.2182, 0.4958], ["O", 0.9467, 0.2778, 0.6681], ["O", 0.4855, 0.4851, 0.8371], ["Al", 0.9713, 0.4309, 0.285], ["Al", 0.6195, 0.4576, 0.7515], ["O", 0.6845, 0.6018, 0.7619], ["O", 0.3511, 0.1076, 0.9395], ["O", 0.8819, 0.4615, 0.1446], ["Al", 0.3717, 0.5926, 0.8577], ["Hf", 0.3504, 0.4126, 0.6523], ["O", 0.1269, 0.1587, 0.2084], ["Al", 0.5051, 0.0769, 0.9372], ["Al", 0.4911, 0.1614, 0.6432], ["Al", 0.8386, 0.1859, 0.3585], ["O", 0.5264, 0.9972, 0.0972], ["O", 0.8979, 0.7995, 0.9348], ["O", 0.792, 0.1718, 0.5274], ["O", 0.4692, 0.7249, 0.3977], ["O", 0.6361, 0.1645, 0.996], ["O", 0.0939, 0.6599, 0.7513], ["O", 0.9331, 0.566, 0.3635], ["Al", 0.2575, 0.4825, 0.3506], ["Al", 0.7939, 0.531, 0.4483], ["O", 0.184, 0.9047, 0.8144], ["Al", 0.9935, 0.0777, 0.212], ["Al", 0.1833, 0.4008, 0.9395], ["O", 0.7206, 0.6136, 0.0136], ["O", 0.9424, 0.9407, 0.6496], ["O", 0.3221, 0.742, 0.8493], ["Hf", 0.703, 0.0663, 0.1349], ["O", 0.1241, 0.2478, 0.5031], ["O", 0.8965, 0.7152, 0.1707], ["O", 0.0302, 0.3629, 0.9084], ["O", 0.1369, 0.1601, 0.765], ["O", 0.5816, 0.8074, 0.6127], ["O", 0.7422, 0.9572, 0.4881], ["O", 0.8408, 0.2498, 0.894], ["O", 0.1495, 0.0071, 0.5982], ["Al", 0.0239, 0.3556, 0.5454], ["Al", 0.3065, 0.7212, 0.3286], ["Al", 0.7909, 0.5971, 0.1627], ["Al", 0.1844, 0.6267, 0.5986], ["O", 0.3329, 0.36, 0.2572], ["O", 0.3019, 0.386, 0.4809], ["O", 0.518, 0.9636, 0.3764], ["O", 0.9256, 0.3222, 0.3943], ["O", 0.0869, 0.4956, 0.5997], ["O", 0.7067, 0.5933, 0.2926], ["O", 0.2576, 0.365, 0.8029], ["Al", 0.614, 0.0744, 0.4495], ["Al", 0.7903, 0.6828, 0.8762], ["O", 0.239, 0.9749, 0.1114], ["O", 0.6984, 0.3257, 0.71], ["Al", 0.3157, 0.6622, 0.0766], ["Al", 0.444, 0.4569, 0.2175], ["Al", 0.9629, 0.5694, 0.6961], ["Al", 0.2278, 0.8975, 0.5258], ["Hf", 0.2418, 0.2312, 0.342], ["Hf", 0.8644, 0.4179, 0.9585], ["O", 0.1335, 0.7492, 0.2697], ["O", 0.3566, 0.1365, 0.2193]]}, "run_times": ["r²SCAN and HSE06 on the channel's crystal in our DFT code (8 atoms): 120 s on 16 vCPUs (Intel Xeon).", "melt and quench of the insulator on the channel with PET-MAD, 10 runs (239 atoms): 522 to 1,319 s each on 16 vCPUs (AMD EPYC, Intel Xeon).", "r²SCAN relaxation of the stack in our DFT code, 10 runs (239 atoms): 131 to 323 s each on 16 vCPUs (AMD EPYC, Intel Xeon).", "melt, quench and vibrations of the glass with PET-MAD, on its energy's gradient, 6 runs (120 atoms): 5,559 to 5,728 s each on 4 vCPUs (AMD EPYC).", "r²SCAN relaxation of the glass in our DFT code, 6 runs (120 atoms): 136 to 316 s each on 16 vCPUs (AMD EPYC, Intel Xeon).", "levels of the glass in our DFT code, once with HSE06 and twice with dielectric-dependent PBE0, 6 runs (120 atoms): 265 to 451 s each on 16 vCPUs (AMD EPYC, Intel Xeon)."]}